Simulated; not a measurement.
{"formula": "C6H8MnO4", "space_group": "C2/c", "property": "relaxed structure and formation energy", "method": {"name": "r²SCAN+rVV10", "program": "dft", "known_error": "On molecular and organic crystals with hydrogen in our tests, none with a Hubbard U, it put 14 formation energies 0.1 eV per atom below their measured enthalpies, and made volumes 5% too small, on average. Its competing phases and elements may have used one too. Put on one zero, their energies agreed within 0.13 meV per atom in nine of ten, but about one magnetic run in fifty ended in another state."}, "notes": ["The hull is built from a list of measured and predicted phases of these elements, in the same method. Most of those were relaxed by a learned potential and then loosely by DFT, which in a few left the potential's cell as it was.", "In our tests the cohesive energies of 22 transition metals missed by 0.4 eV per atom on average, and a compound carries its elements' errors in proportion.", "The formation energy leaves out zero-point energy, which matters with so much hydrogen.", "An organic compound can lie far above the hull and still keep, since its bonds change only over high barriers.", "The groups are judged by their atoms' distances, and leave out bonds to metals.", "A label such as H1 counts that element's sites, in the structure's order.", "The formation energy is relative to antiferromagnetic δ-Mn (lower in r²SCAN+rVV10 than its usual form), H₂ molecules, graphite and O₂ molecules.", "Our list of phases has no other structure of this formula, so none was compared.", "Without a U, the gap in r²SCAN+rVV10 of a compound with moments on an open d shell can be several times too narrow.", "r²SCAN+rVV10 can choose the wrong magnetic order, or give one to a crystal that really has none."], "values": {"formation_energy_eV_per_atom": -0.654, "energy_above_hull_meV_per_atom": 103, "cohesive_energy_eV_per_atom": 4.85, "band_gap_eV": 3.17, "gap_is_direct": false, "least_direct_gap_eV": 3.26, "density_g_per_cm3": 1.85, "volume_Å3_per_atom": 9.39, "magnetic_order": "antiferromagnetic", "kind_of_order_is_decided_in_this_method": true, "net_moment_μB_per_formula_unit": 0.0, "covalent_groups_of_non_metals_per_formula_unit": {"C6H8O4": 1}, "dimensions_of_bonding": 3, "is_polar": false, "nearest_neighbours_Å": {"H–C": 1.09, "C–O": 1.26, "Mn–O": 2.09}, "neighbours": {"Mn": "6 O (2 at 2.09, 2 at 2.19 and 2 at 2.21 Å) [MnO₆ octahedron, angles 80 to 110°]", "H1, H2, H3 and H4": "1 C at 1.09 Å", "C1": "2 O at 1.26 and 1.28 Å (124° apart) and 1 C at 1.51 Å", "C2": "3 H at 1.09 Å and 1 C at 1.53 Å", "C3": "1 H at 1.09 Å and 3 C (1 at 1.51, 1 at 1.53 and 1 at 1.54 Å)", "O1": "1 C at 1.28 Å and 2 Mn at 2.19 and 2.21 Å", "O2": "1 C at 1.26 Å and 1 Mn at 2.09 Å (C–O–Mn 127°)"}, "shortest_distances_of_other_pairs_Å": {"Mn–Mn": 2.98}, "lowest_mixture_of_other_formulas": [{"formula": "H2O", "space_group": "R-3", "share_of_atoms": 0.316, "formation_energy_eV_per_atom": -1.067, "structure_is_from": "the Materials Project"}, {"formula": "C", "share_of_atoms": 0.276}, {"formula": "MnO(OH)", "space_group": "P2_1/c", "share_of_atoms": 0.21, "formation_energy_eV_per_atom": -1.754, "structure_is_from": "the Materials Project"}, {"formula": "CH4", "space_group": "I-43m", "share_of_atoms": 0.197, "formation_energy_eV_per_atom": -0.258, "structure_is_from": "the Materials Project"}], "energy_above_that_mixture_meV_per_atom": 103}, "measured": ["Measured at 120 K: a = 13.475 Å, b = 11.707 Å, c = 4.893 Å and β = 108.01° (Saines et al., Inorganic Chemistry, 2012; COD 4330764). The relaxed volume is 2.8% smaller. In the measured cell, the relaxed fractional coordinates put every atom but H within 0.08 Å of its measured place, and every H within 0.21 Å. A measured place of H is often rough, above all where it was found with X-rays, which hardly see H and put it too near the atom that it is bonded to.", "Measured: volume 9.66 Å³/atom (120 K, diffraction)."], "structure": {"cell": {"a": 13.629, "b": 11.492, "c": 4.813, "beta": 108.81}, "sites": [["Mn", "4e", 0, 0.0762, 0.25], ["H", "8f", 0.0836, 0.3465, 0.1452], ["H", "8f", 0.1204, 0.3968, 0.8443], ["H", "8f", 0.2029, 0.4196, 0.2097], ["H", "8f", 0.2296, 0.2041, 0.2738], ["C", "8f", 0.1271, 0.1589, 0.8539], ["C", "8f", 0.149, 0.3585, 0.0635], ["C", "8f", 0.2032, 0.2425, 0.0546], ["O", "8f", 0.0987, 0.0708, 0.9711], ["O", "8f", 0.0957, 0.1801, 0.5837]], "relaxed_in": "r²SCAN+rVV10", "before_relaxation": {"source": "a measured one from the Crystallography Open Database", "space_group": "C2/c", "cell": {"a": 13.475, "b": 11.707, "c": 4.893, "beta": 108.01}, "sites": [["Mn", "4e", 0, 0.078, 0.25], ["H", "8f", 0.0844, 0.3463, 0.1046], ["H", "8f", 0.1262, 0.3902, 0.8581], ["H", "8f", 0.1921, 0.4093, 0.1803], ["H", "8f", 0.223, 0.2116, 0.2445], ["C", "8f", 0.1287, 0.1558, 0.8492], ["C", "8f", 0.1457, 0.358, 0.0478], ["C", "8f", 0.2013, 0.2423, 0.0485], ["O", "8f", 0.098, 0.0704, 0.9653], ["O", "8f", 0.1002, 0.1768, 0.5839]]}}, "notes_on_the_results": {"notes": ["DFT reaches this structure both by itself and after a learned potential has taken the relaxation's first steps. No distortion of lower symmetry was looked for, except any that an order of spins or orbitals brings, so the crystal may be unstable against one.", "Through its 6 O, Mn shares edges with 2 Mn. That count leaves out C.", "The relaxed crystal is itself among the listed phases, and the Materials Project or the COD lists a sample in its space group.", "The band gap is indirect, from Γ to the zone-boundary point k = (1, 0, 0). The least direct gap lies at the zone-boundary point k = (0.5, 0.5, 0). Here k is in the reciprocal axes of the conventional cell."]}, "run_times": {"relaxation_and_ground_state": ["The learned potential PET-OMat, first guess at the structure, which DFT may not use (38 atoms): 15 s on 4 vCPUs (AMD EPYC).", "r²SCAN+rVV10 single point, 13 runs (spin-polarised): from 7 s (38 atoms, 24 k-points) to 30 s (38 atoms, 112 k-points) on 16 vCPUs (AMD EPYC), summing to 2.8 min.", "r²SCAN+rVV10 relaxation, 3 runs (38 atoms, 24 k-points, spin-polarised): from 23 s (8 steps) to 30 s (11 steps) on 16 vCPUs (AMD EPYC), summing to 77 s.", "r²SCAN+rVV10 single point with band energies, 2 runs (38 atoms, 112 k-points, spin-polarised): 42 s (bands at 50 k-points) and 71 s (bands at 70 k-points) on 16 vCPUs.", "Together these used 97 vCPU-minutes."]}}